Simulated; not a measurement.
{"formula": "SrMg2BiSb", "space_group": "P3m1", "property": "band gap under pressure", "method": {"name": "r²SCAN+rVV10, from cells of slightly less and more volume with the shape and atoms relaxed, at 0 K", "program": "dft", "known_error": "In our tests of r²SCAN on nine mostly stiff crystals without moments, the gap's dE/d ln V was on average 1.0 eV from the measured one and its dE/dP 7 meV per GPa, though a soft crystal's error per GPa can be many times that."}, "notes": ["The slopes leave out spin–orbit coupling, which can change them.", "The remaining notes are on the crystal's structure and ground state.", "Without spin–orbit coupling, the gap in r²SCAN+rVV10 of a compound of Pb, Bi or Po can be far wider than the real one, as it is in PbTe and Bi₂Te₃.", "With spin–orbit coupling a gap in r²SCAN+rVV10 is usually too narrow, so it needn't be nearer the real one than the gap without."], "caution": "Some of these results are doubtful; see the notes after them.", "structure": {"cell": {"a": 4.753, "c": 7.875}, "sites": [["Sr", "1a", 0, 0, 0], ["Mg", "1b", "1/3", "2/3", 0.3668], ["Mg", "1c", "2/3", "1/3", 0.6203], ["Bi", "1b", "1/3", "2/3", 0.743], ["Sb", "1c", "2/3", "1/3", 0.2532]], "relaxed_in": "r²SCAN+rVV10", "starting_structure": "a calculated one from the Open Quantum Materials Database"}, "values": {"gap_slope_with_pressure_meV_per_GPa": -16.4, "gap_slope_with_log_volume_eV": 0.66, "least_direct_gap_slope_with_log_volume_eV": -3.67, "hydrostatic_bulk_modulus_GPa": 40.4}, "ground_state": {"method": "r²SCAN+rVV10", "program": "dft", "energy_above_hull_meV_per_atom": 2, "band_gap_eV": 1.22, "band_gap_with_spin_orbit_eV": 0.74, "magnetic_order": "none"}, "notes_on_the_results": {"notes": ["With 2% less and more volume (steps of 0.02 in ln V), and the shape and atoms relaxed, the pressure changes by +0.84 and −0.77 GPa, which is a bulk modulus of 40.4 GPa. Each 1% of volume changes a by 0.31% and c by 0.38%.", "The r²SCAN+rVV10 gap changes by −14 meV when squeezed and by +13 meV when stretched, so dE/d ln V is 0.66 eV and dE/dP is −16.4 meV per GPa.", "The least direct gap changes by +72 meV when squeezed and by −75 meV when stretched, so its dE/d ln V is −3.67 eV and its dE/dP is 90.9 meV per GPa.", "A slope of under 1 eV in the volume is within the method's error, so even its sign is unsure."]}, "run_times": {"this_property": ["r²SCAN+rVV10 relaxation in a fixed cell, 5 runs (5 atoms, 288 k-points): from 16 s (1 step) to 28 s (4 steps) on 4 vCPUs (AMD EPYC), summing to 1.8 min.", "r²SCAN+rVV10 single point with band energies, 3 runs (5 atoms, 75 k-points, bands at 24 k-points): 8 to 9 s each on 4 vCPUs (AMD EPYC), summing to 26 s.", "Together these used 8.8 vCPU-minutes."]}}